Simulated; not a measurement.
{"formula": "Y4As2PSe", "space_group": "P2/m", "property": "plasma frequency and Fermi velocity", "method": {"name": "r²SCAN", "program": "The DFT code and BoltzTraP2 26.3.1", "known_error": "In our tests on 28 metals, its plasma frequencies missed the measured ones by 13% in the median and were mostly too high, most of all in the magnets Fe and FeSn, at 1.7 and 2.6 times the measured."}, "notes": ["BoltzTraP2 interpolated the bands from 784 irreducible k-points. The sums over the Fermi surface are at 300 K, without spin–orbit coupling. The plasma frequency is Drude's, unscreened. All electrons are taken to have one mean free path λ, which isn't calculated. Correlations that make electrons heavier are left out."], "structure": {"cell": {"a": 7.056, "b": 4.082, "c": 7.072, "beta": 109.4}, "sites": [["Y", "2m", 0.2514, 0, 0.7575], ["Y", "2n", 0.2454, 0.5, 0.2405], ["As", "1a", 0, 0, 0], ["As", "1f", 0, 0.5, 0.5], ["P", "1e", 0.5, 0.5, 0], ["Se", "1g", 0.5, 0, 0.5]], "relaxed_in": "r²SCAN", "starting_structure": "a calculated one from the Alexandria database"}, "values": {"plasma_frequency_eV": 3.95, "rms_fermi_velocity_1e5_m_per_s": 8.31, "resistivity_times_mean_free_path_1e-16_ohm_m2": 26.4, "lowest_plasma_frequency_eV": 3.9, "highest_plasma_frequency_eV": 4.0, "resistivity_times_mean_free_path_along_best_axis_1e-16_ohm_m2": 26.0, "resistivity_times_mean_free_path_along_worst_axis_1e-16_ohm_m2": 27.2}, "ground_state": {"method": "r²SCAN", "program": "dft", "energy_above_hull_meV_per_atom": 10, "magnetic_order": "none"}, "notes_on_the_results": {"notes": ["The plasma frequency is 4.00 eV along b, 3.94 at 2° from the normal to the bc plane and 3.90 at 2° from c, with a root mean square of 3.95. On their own k-mesh, these sums have 0.21 states per eV and atom at the Fermi level.", "The resistivity times λ is 26.0 × 10⁻¹⁶ Ω m² along b, 26.1 at 10° from [101] and 27.2 at 10° from [10−1], with a harmonic mean of 26.4."]}, "run_times": {"this_property": ["r²SCAN single point with band energies, 5 runs (8 atoms, 240 k-points): from 9 s (bands at 113 k-points) to 17 s (bands at 784 k-points) on 16 vCPUs (AMD EPYC), summing to 61 s.", "BoltzTraP2, band interpolation and Boltzmann transport, 3 runs (8 atoms, 2 bands): from 4 s (113 irreducible k-points) to 5 s (298 irreducible k-points) on 4 vCPUs (AMD EPYC), summing to 13 s.", "Together these used 17 vCPU-minutes."]}}